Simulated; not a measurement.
{"formula": "LiGaO2", "space_group": "Pna2_1", "property": "relaxed structure and ground state", "method": {"name": "PBE", "program": "VASP 6.6.1", "in_general": "The crystal is relaxed with density functional theory in VASP, a plane-wave PAW code, using PBE, a GGA functional, with spin. DFT starts from a learned potential's guess (PET-MAD or PET-OMat) where that lies near the starting structure, and from the starting structure too where the guess goes far. A few collinear magnetic orders are tried wherever a moment survives, and the relaxation keeps the starting symmetry unless such an order lowers it. All this is at 0 K, for perfectly ordered crystals, without zero-point energy, spin–orbit coupling, a Hubbard U or long-range dispersion forces. VASP gives the energies, forces and stresses, and our own optimiser moves the atoms and the cell, with the stress corrected for the finite cutoff."}, "structure": {"cell": {"a": 5.465, "b": 6.44, "c": 5.088}, "sites": [["Li", "4a", 0.0825, 0.1245, 0], ["Ga", "4a", 0.0817, 0.6261, -0.004], ["O", "4a", 0.0699, 0.6137, 0.6267], ["O", "4a", 0.0917, 0.137, 0.606]], "relaxed_in": "PBE", "starting_structure": "a measured one from the Crystallography Open Database", "before_relaxation": {"space_group": "Pna2_1", "cell": {"a": 5.395, "b": 6.367, "c": 5.005}, "sites": [["Li", "4a", 0.082, 0.128, 0], ["Ga", "4a", 0.0823, 0.6263, 0.01], ["O", "4a", 0.0682, 0.6117, 0.6405], ["O", "4a", 0.0931, 0.1376, 0.6163]]}}, "values": {"volume_Å3_per_atom": 11.19, "density_g_per_cm3": 4.03, "formation_energy_eV_per_atom": -2.01, "band_gap_eV": 3.19, "least_direct_gap_eV": 3.19, "magnetic_order": "none"}, "measured": ["Measured at an unlisted temperature: a = 5.395 Å, b = 6.367 Å and c = 5.005 Å (Inorganic Materials (USSR) 37, 281, 2001; COD 1526802). The relaxed volume is 4.2% larger. In the measured cell, the relaxed fractional coordinates put every atom within 0.06 Å of its measured place."], "notes_on_the_results": {"notes": ["Relaxed LiGaO₂: space group Pna2_1, 16 atoms in the primitive cell, 11.19 Å³ per atom, 4.03 g/cm³", "Neighbours: Li has 4 O (1 at 1.99 and 3 at 2.01 Å) [LiO₄ tetrahedron, angles 107 to 115°]. Ga has 4 O (2 at 1.87 and 2 at 1.88 Å) [GaO₄ tetrahedron]. O1 has 2 Ga at 1.87 and 1.88 Å and 2 Li at 1.99 and 2.01 Å. O2 has 2 Ga at 1.87 and 1.88 Å and 2 Li at 2.01 Å. The shortest Li–Ga distance is 3.12 Å, Li–Li 3.14 Å and Ga–Ga 3.15 Å.", "Formation energy: −2.010 eV per atom, from bcc Li (space group Im-3m), α-Ga (space group Cmce) and O₂ molecules.", "Magnetism: no moments survive from a start with parallel spins.", "Band gap (PBE): 3.19 eV, direct, at Γ."]}, "run_times": {"this_calculation": ["VASP, PBE single point, 2 runs (16 atoms): 42 s (36 k-points, spin-polarised, light settings) and 49 s (120 k-points) on 32 vCPUs (AMD EPYC).", "The learned potential PET-OMat, finite-difference Hessian to precondition DFT's relaxation (16 atoms): 9 s on 4 vCPUs (AMD EPYC).", "VASP, PBE relaxation (16 atoms, 36 k-points, 3 steps): 63 s on 32 vCPUs (AMD EPYC).", "VASP, PBE single point with band energies (16 atoms, 54 k-points, bands at 97 k-points): 37 s on 32 vCPUs (Intel Xeon).", "Together these used 1.7 vCPU-hours."]}}